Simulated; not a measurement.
{"formula": "Ta12O29(AsO4)", "space_group": "C2", "property": "electric field gradients and quadrupole couplings", "method": {"name": "r²SCAN", "program": "dft", "known_error": "In our tests on 74 crystals, none a known magnet or with a U, 83 quadrupole couplings lay typically 10% from the measured ones, but small ones can be far off, and in four salts with nearly degenerate d orbitals Fe's Mössbauer splittings were mostly 1.6 to 3 times too large."}, "notes": ["The gradients are for atoms at rest. Vzz is the tensor's principal value of largest size. A coupling is the size of eQVzz/h, for the isotope's tabulated quadrupole moment Q (Stone, IAEA, INDC(NDS)-0833, 2021). A site's number counts its element's sites in the structure's order.", "Spin–orbit coupling is left out, which can move the gradients at and beside Ta. In our tests it moved some heavy elements' by next to nothing, and Bi's in Bi₂Se₃ by over half.", "The gradients are those of the magnetic state, whose order, uneven filling of the orbitals or slight distortion can give a site a gradient or an asymmetry that the structure's symmetry forbids. Where it makes a site's atoms differ, the largest is given. An NQR line leaves out the hyperfine field of that order, which would split it.", "The remaining notes are on the crystal's structure and ground state.", "Without a U, r²SCAN can turn an insulating oxide or halide with moments into a metal.", "r²SCAN can give a metal moments that are too large, or that the real one lacks, and can choose the wrong order."], "caution": "Some of these results are doubtful; see the notes after them.", "structure": {"cell": {"a": 22.205, "b": 3.842, "c": 17.675, "beta": 123.46}, "sites": [["Ta", "4c", 0.0401, 0.0031, 0.2899], ["Ta", "4c", 0.0844, 0.0053, 0.6238], ["Ta", "4c", 0.1271, 0.0065, 0.9565], ["Ta", "4c", 0.1261, 0.5083, 0.2212], ["Ta", "4c", 0.2072, 1, 0.5346], ["Ta", "4c", 0.2504, 0.0114, 0.8685], ["As", "2a", 0, 0.2583, 0], ["O", "2b", 0, 0.0055, 0.5], ["O", "4c", 0.0228, 0.0044, 0.6733], ["O", "4c", 0.0324, 0.4927, 0.0953], ["O", "4c", 0.0464, 0.0038, 0.8424], ["O", "4c", 0.052, 0.5026, 0.2712], ["O", "4c", 0.0696, 0.0223, 0.0144], ["O", "4c", 0.083, 0.5052, 0.6216], ["O", "4c", 0.1061, 1.0013, 0.2293], ["O", "4c", 0.1251, 0.9995, 0.4074], ["O", "4c", 0.1487, 0.5136, 0.9916], ["O", "4c", 0.1491, 0.0034, 0.5784], ["O", "4c", 0.1722, 0.0073, 0.7505], ["O", "4c", 0.1815, 0.5126, 0.174], ["O", "4c", 0.194, 0.0189, 0.9199], ["O", "4c", 0.2044, 0.495, 0.3446], ["O", "4c", 0.223, 0.4991, 0.5211], ["O", "4c", 0.2251, 0.0127, 0.1014]], "relaxed_in": "r²SCAN", "starting_structure": "a guess, made by putting other elements into another crystal's structure, and relaxing or resizing it with learned potentials"}, "values": {"sites": {"Ta1": {"Vzz_1e21_V_per_m2": -18.8, "asymmetry": 0.05, "isotope": "181Ta", "quadrupole_coupling_size_MHz": 1442, "highest_NQR_line_MHz": 309}, "Ta2": {"Vzz_1e21_V_per_m2": -25.0, "asymmetry": 0.41, "isotope": "181Ta", "quadrupole_coupling_size_MHz": 1920, "highest_NQR_line_MHz": 404}, "Ta3": {"Vzz_1e21_V_per_m2": -14.1, "asymmetry": 0.21, "isotope": "181Ta", "quadrupole_coupling_size_MHz": 1082, "highest_NQR_line_MHz": 231}, "Ta4": {"Vzz_1e21_V_per_m2": -16.6, "asymmetry": 0.19, "isotope": "181Ta", "quadrupole_coupling_size_MHz": 1275, "highest_NQR_line_MHz": 272}, "Ta5": {"Vzz_1e21_V_per_m2": -22.6, "asymmetry": 0.1, "isotope": "181Ta", "quadrupole_coupling_size_MHz": 1730, "highest_NQR_line_MHz": 370}, "Ta6": {"Vzz_1e21_V_per_m2": -16.7, "asymmetry": 0.07, "isotope": "181Ta", "quadrupole_coupling_size_MHz": 1283, "highest_NQR_line_MHz": 275}, "As": {"Vzz_1e21_V_per_m2": 5.05, "asymmetry": 0.21, "Vzz_axis": "along b", "isotope": "75As", "quadrupole_coupling_size_MHz": 38.0, "highest_NQR_line_MHz": 19.1}, "O1": {"Vzz_1e21_V_per_m2": 6.32, "asymmetry": 0.4, "isotope": "17O", "quadrupole_coupling_size_MHz": 3.91, "highest_NQR_line_MHz": 1.14}, "O2": {"Vzz_1e21_V_per_m2": -1.57, "asymmetry": 0.85, "isotope": "17O", "quadrupole_coupling_size_MHz": 0.974, "highest_NQR_line_MHz": 0.264}, "O3": {"Vzz_1e21_V_per_m2": 13.6, "asymmetry": 0.15, "isotope": "17O", "quadrupole_coupling_size_MHz": 8.42, "highest_NQR_line_MHz": 2.52}, "O4": {"Vzz_1e21_V_per_m2": -1.76, "asymmetry": 0.22, "isotope": "17O", "quadrupole_coupling_size_MHz": 1.09, "highest_NQR_line_MHz": 0.323}, "O5": {"Vzz_1e21_V_per_m2": -3.85, "asymmetry": 0.97, "isotope": "17O", "quadrupole_coupling_size_MHz": 2.38, "highest_NQR_line_MHz": 0.634}, "O6": {"Vzz_1e21_V_per_m2": 13.5, "asymmetry": 0.15, "isotope": "17O", "quadrupole_coupling_size_MHz": 8.37, "highest_NQR_line_MHz": 2.5}, "O7": {"Vzz_1e21_V_per_m2": 3.57, "asymmetry": 0.14, "isotope": "17O", "quadrupole_coupling_size_MHz": 2.21, "highest_NQR_line_MHz": 0.659}, "O8": {"Vzz_1e21_V_per_m2": -3.7, "asymmetry": 0.97, "isotope": "17O", "quadrupole_coupling_size_MHz": 2.29, "highest_NQR_line_MHz": 0.608}, "O9": {"Vzz_1e21_V_per_m2": 0.98, "asymmetry": 0.7, "isotope": "17O", "quadrupole_coupling_size_MHz": 0.605, "highest_NQR_line_MHz": 0.168}, "O10": {"Vzz_1e21_V_per_m2": -3.85, "asymmetry": 0.94, "isotope": "17O", "quadrupole_coupling_size_MHz": 2.39, "highest_NQR_line_MHz": 0.637}, "O11": {"Vzz_1e21_V_per_m2": -1.46, "asymmetry": 0.83, "isotope": "17O", "quadrupole_coupling_size_MHz": 0.904, "highest_NQR_line_MHz": 0.246}, "O12": {"Vzz_1e21_V_per_m2": -1.8, "asymmetry": 0.17, "isotope": "17O", "quadrupole_coupling_size_MHz": 1.12, "highest_NQR_line_MHz": 0.333}, "O13": {"Vzz_1e21_V_per_m2": -2.05, "asymmetry": 0.3, "isotope": "17O", "quadrupole_coupling_size_MHz": 1.27, "highest_NQR_line_MHz": 0.374}, "O14": {"Vzz_1e21_V_per_m2": 1.78, "asymmetry": 0.57, "isotope": "17O", "quadrupole_coupling_size_MHz": 1.1, "highest_NQR_line_MHz": 0.312}, "O15": {"Vzz_1e21_V_per_m2": -1.41, "asymmetry": 0.99, "isotope": "17O", "quadrupole_coupling_size_MHz": 0.87, "highest_NQR_line_MHz": 0.23}, "O16": {"Vzz_1e21_V_per_m2": 3.58, "asymmetry": 0.96, "isotope": "17O", "quadrupole_coupling_size_MHz": 2.22, "highest_NQR_line_MHz": 0.591}, "O17": {"Vzz_1e21_V_per_m2": -3.86, "asymmetry": 0.96, "isotope": "17O", "quadrupole_coupling_size_MHz": 2.39, "highest_NQR_line_MHz": 0.637}}}, "ground_state": {"method": "r²SCAN", "program": "dft", "energy_above_hull_meV_per_atom": 25, "magnetic_order": "ferromagnetic", "kind_of_order_is_decided_in_this_method": false}, "notes_on_the_results": {"notes": ["By Löwdin's projections, As's p orbital along the axis of Vzz holds 0.64 electrons, and the two across it 0.65 each on average. These counts move charge from anions to cations, so they compare only between sites with like neighbours, and to about 0.03 electron. In our tests an imbalance of under 0.2 electron followed the gradient poorly.", "At Ta1, Ta2, Ta3, Ta4, Ta5, Ta6, O1, O2, O3, O4, O5, O6, O7, O8, O9, O10, O11, O12, O13, O14, O15, O16 and O17, a coarser mesh of k-points may change the gradient by up to a quarter, or by 0.04 × 10²¹ V/m² where it is small.", "Where the asymmetry is near 1, Vzz's sign and axis say little.", "The remaining notes are on the crystal's structure and ground state.", "The magnetic order is undecided, since the lowest states are too close to rank with confidence.", "The ground state's Fermi level lies about 0.4 eV below a gap of about 2.8 eV, with 1 hole between them for every 46 atoms. A functional without exact exchange, or a high symmetry, can spread out a carrier that the real crystal traps."]}, "run_times": {"this_property": ["r²SCAN single point with electric field gradients, 2 runs (46 atoms, spin-polarised): 3.2 min (96 k-points) and 5.9 min (180 k-points) on 16 vCPUs (AMD EPYC).", "r²SCAN single point (46 atoms, 300 k-points, spin-polarised): 16 min on 16 vCPUs (AMD EPYC).", "Together these used 6.8 vCPU-hours."]}}